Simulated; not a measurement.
{"formula": "HfP2", "space_group": "Pnma", "property": "Seebeck coefficient against doping and temperature", "of": {"carriers": "holes"}, "method": {"name": "Boltzmann equation at a constant relaxation time, on HSE06's bands with spin–orbit coupling, as our own script fitted them to its levels and r²SCAN's", "program": "The DFT code and BoltzTraP2 26.3.1", "known_error": "In our tests on five undoped semimetals at 300 K, it had the wrong sign in two, and missed the measured coefficients by 8 to 79 μV/K, while it gave another, Fe₂VAl, a false gap of about 1 eV. In later tests with the DFT code on ScAs and WSi₂, whose bands overlap by over 1 eV, it had the right signs, and missed their small coefficients by up to 7 μV/K. Our only test on a doped crystal whose bands overlap by over 0.1 eV in r²SCAN was Cu₃SbSe₄, which is really a semiconductor, and there it missed measured coefficients by up to 370 μV/K. Our checks add no k-points between the lines that a note describes, so a value can occasionally be off by several times what they show, above all where many bands cross near an edge, as in a supercell."}, "notes": ["Each mass is that of one parabolic band with as many holes and the same conductivity or Seebeck coefficient. Those are of the holes alone, and count the undoped crystal's own among them.", "The values without an axis are for grains of all orientations side by side.", "While one sign of carrier conducts, the coefficient depends on how the relaxation time changes with energy, and not on its length. The second set of values has scattering in proportion to the density of states, which in doped crystals missed measurements by more, nearly always falling short, and sometimes had the wrong sign. Among undoped semimetals it had the measured sign in CoSi, NbP, NbAs, TaAs and ScAs, but on r²SCAN's bands not in Fe₂VAl.", "Doping only moves the Fermi level in the static crystal's bands, which is crude at 10²¹ per cm³. Phonon drag and polarons are left out, and whether the crystal can be so doped or so heated isn't calculated.", "The remaining notes are on the crystal's structure and ground state.", "A real form can lie above another if it is made at high pressure or temperature. DFT can also misrank two forms, as r²SCAN puts rutile above anatase, and hcp Co above bcc."], "caution": "Some of these results are doubtful; see the notes after them.", "values": {"net_doping_per_cm3": [1e+18, 1e+19, 1e+20, 1e+21], "seebeck_coefficient_microvolt_per_K": {"300 K": [1, 2, 2, 7], "600 K": [2, 2, 4, 14], "900 K": [1, 1, 3, 18]}, "seebeck_coefficient_with_scattering_by_density_of_states_microvolt_per_K": {"300 K": [-6, -6, -2, 20], "600 K": [-3, -3, 1, 32], "900 K": [6, 6, 9, 33]}, "seebeck_coefficient_by_axis_microvolt_per_K": {"a": {"300 K": [-20, -20, -21, -26], "600 K": [-36, -36, -38, -39], "900 K": [-48, -48, -49, -44]}, "b": {"300 K": [33, 33, 33, 17], "600 K": [54, 54, 53, 33], "900 K": [61, 62, 62, 46]}, "c": {"300 K": [-2, -2, 1, 17], "600 K": [-1, -1, 3, 24], "900 K": [0, 0, 4, 24]}}, "conductivity_over_relaxation_time_1e18_per_ohm_m_s": {"300 K": [76, 76, 77, 85], "600 K": [78, 78, 78, 87], "900 K": [81, 81, 81, 89]}, "conductivity_over_relaxation_time_by_axis_1e18_per_ohm_m_s": {"a": {"300 K": [110, 110, 110, 59], "600 K": [110, 110, 100, 64], "900 K": [110, 110, 100, 69]}, "b": {"300 K": [79, 80, 86, 140], "600 K": [82, 83, 88, 140], "900 K": [87, 88, 92, 140]}, "c": {"300 K": [40, 40, 40, 52], "600 K": [42, 42, 42, 52], "900 K": [45, 45, 45, 53]}}, "undoped_seebeck_coefficient_microvolt_per_K": {"300 K": 1, "600 K": 2, "900 K": 1}, "undoped_seebeck_coefficient_with_scattering_by_density_of_states_microvolt_per_K": {"300 K": -6, "600 K": -3, "900 K": 6}, "undoped_seebeck_coefficient_by_axis_microvolt_per_K": {"a": {"300 K": -20, "600 K": -36, "900 K": -48}, "b": {"300 K": 33, "600 K": 54, "900 K": 61}, "c": {"300 K": -2, "600 K": -1, "900 K": 0}}, "undoped_conductivity_over_relaxation_time_1e18_per_ohm_m_s": {"300 K": 76, "600 K": 78, "900 K": 81}, "undoped_conductivity_over_relaxation_time_by_axis_1e18_per_ohm_m_s": {"a": {"300 K": 110, "600 K": 110, "900 K": 110}, "b": {"300 K": 79, "600 K": 82, "900 K": 87}, "c": {"300 K": 40, "600 K": 42, "900 K": 45}}, "undoped_carriers_of_each_sign_per_cm3": {"300 K": 3.9e+20, "600 K": 4.2e+20, "900 K": 4.7e+20}, "fermi_level_below_the_valence_band_top_eV": {"300 K": [0.23, 0.24, 0.25, 0.4], "600 K": [0.23, 0.23, 0.25, 0.41], "900 K": [0.23, 0.23, 0.25, 0.41]}, "conductivity_mass_in_electron_masses": {"300 K": [0.25, 0.25, 0.26, 0.36], "600 K": [0.27, 0.27, 0.28, 0.38], "900 K": [0.3, 0.3, 0.3, 0.4]}, "seebeck_mass_in_electron_masses": {"300 K": [0.59, 0.6, 0.61, 0.53], "600 K": [0.63, 0.63, 0.63, 0.55], "900 K": [0.63, 0.63, 0.63, 0.56]}, "highest_power_factor_over_relaxation_time_1e10_W_per_m_K2_s": {"300 K": null, "600 K": null, "900 K": 2.9}, "doping_at_that_power_factor_per_cm3": {"300 K": null, "600 K": null, "900 K": 1e+21}, "seebeck_coefficient_at_that_power_factor_microvolt_per_K": {"300 K": null, "600 K": null, "900 K": 18}, "overlap_of_these_bands_eV": 0.48}, "structure": {"cell": {"a": 6.474, "b": 3.506, "c": 8.672}, "sites": [["Hf", "4c", 0.2207, 0.25, 0.1634], ["P", "4c", 0.0932, 0.25, 0.8558], ["P", "4c", 0.1088, 0.25, 0.4607]], "relaxed_in": "r²SCAN", "starting_structure": "a calculated one from the Materials Project"}, "ground_state": {"method": "r²SCAN", "program": "dft", "energy_above_hull_meV_per_atom": 6, "magnetic_order": "none"}, "notes_on_the_results": {"notes": ["The bands are r²SCAN's, corrected by a fit to HSE06's own levels at 54 k-points. Near the edges the fit misses a point that is left out of it by about 20 meV, on average.", "The bands have an overlap of 0.48 eV, against an overlap of 0.46 eV in r²SCAN with spin–orbit coupling. A narrow gap or an overlap can change much with the method, and these results with it. HSE06 was made self-consistent on a thin k-mesh, which can widen a narrow gap by about 0.05 eV.", "Within 0.3 eV of their top, the valence bands have maxima at a point near k = (0.35, 0, 0.04) (2 valleys). Here k is in the reciprocal axes of the conventional cell. Valleys with a barrier of under 15 meV between them count as one. Where two bands cross, the interpolation can make the crossing look like a valley.", "The sums count the calculated bands' states within 1.2 eV of the band edges, with BoltzTraP2's limit on the Fermi function's argument (fd._FD_XMAX) set to 60. For the second set, our script finds the mean squared velocity at each energy in bins of 0.005 meV, on up to eight randomly shifted k-meshes.", "BoltzTraP2 interpolated the bands from 1,548 k-points that symmetry leaves distinct, and misses further points near the edges by about 3 meV. The crystal's lattice planes lie up to 8.7 Å apart, so each k-point near a band edge was put on a line of 12 across the zone, at right angles to those planes. As a check, the sums were repeated with lines of half as many, and with a Fourier series that is smoother from one line to the next, and on a coarser mesh of the interpolated bands, each time with other random shifts. That changes the given tables of Seebeck coefficients and conductivities by 5% or less, with a coefficient's size taken as at least 86 μV/K and at most 500. Any that it changes by over 5%, or doesn't give, is null, as is an axis's coefficient wherever its conductivity is. So is any mass or power factor that rests on one, or itself changes by over 10%, or whose best doping isn't settled.", "If the real crystal has a gap, even HSE06 may leave it too narrow or closed, since the structure was relaxed without one, which can move the bonds that set it.", "The undoped crystal's own electrons and holes change the coefficient by 10 μV/K or more up to 10²⁰ per cm³ at 300 K, up to 10²¹ at 600 K and up to 10²¹ at 900 K, and the second set's often at heavier doping and lower temperature too. Those values hang on the overlap, and on giving electrons and holes the same relaxation time.", "The undoped values hang on the overlap, and the coefficient above all on the assumption that electrons and holes have the same relaxation time. At 300 and 600 K the two sets disagree even in its sign, so the bands alone don't settle it.", "The highest power factor is sought among the dopings of 10¹⁷ to 10²¹ per cm³ that give the coefficient the carriers' own sign, and leave the Fermi level within 0.5 eV of the overlap. At 900 K it is still rising at one of those limits. At 900 K its coefficient is under 100 μV/K in size, so the carriers' own conduction of heat would leave a poor thermoelectric.", "The remaining notes are on the crystal's structure and ground state.", "The crystal lies 6 meV per atom above another structure of this formula, one from Alexandria in space group I4/mcm."]}, "run_times": {"this_property": ["r²SCAN+SOC single point with band energies, 21 runs (12 atoms, 270 k-points): from 24 s (bands at 12 k-points) to 1.7 min (bands at 98 k-points) on 16 vCPUs, summing to 17 min.", "Gaussian-process model of a hybrid's correction to the bands, 4 runs: 2 to 3 s each on 4 vCPUs (AMD EPYC), summing to 9 s.", "HSE06+SOC single point with band energies, 4 runs (12 atoms, 30 k-points, light settings): from 7.8 min (bands at 9 k-points) to 13 min (bands at 12 k-points) on 16 vCPUs (AMD EPYC), summing to 39 min.", "BoltzTraP2, band interpolation and Boltzmann transport, 4 runs (12 atoms, 10 bands): from 50 s to 2.5 min (both of those: 1,548 irreducible k-points) on 4 vCPUs (Intel Xeon), summing to 6.3 min.", "BoltzTraP2, band interpolation and search for valleys (12 atoms, 10 bands, 677 irreducible k-points): 29 s on 4 vCPUs (Intel Xeon).", "Together these used 16 vCPU-hours."]}}